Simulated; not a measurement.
{"formula": "Mg2Au4InSn", "space_group": "R-3m", "property": "optical response and colour of a metal", "method": {"name": "r²SCAN", "program": "dft", "known_error": "In our tests on 21 metals, its reflectance near 633 nm missed the measured one by 4 percentage points in the median, but by 19 to 28 in copper, TiN and AuAl₂, and in an earlier test by 38 in VN."}, "notes": ["The spectrum is that of independent particles, without local fields or spin–orbit coupling. The free electrons' damping isn't calculated, but taken as 0.1 eV. The transitions between bands are smeared by 0.1 eV, and their lifetimes, which would smooth peaks and dips, are left out.", "A reflectance is a flat surface's at normal incidence, and the colour is that of its mirror reflection in daylight. They and ε are means over polarisations. The film is free-standing and has that mean ε, and the sunlight is AM1.5G. The sphere is far smaller than the wavelength, and a value for a range is a mean over photon energy.", "r²SCAN puts the filled d bands of Au too high, so any transitions from them begin too low, in a true metal by some tenths of an eV.", "The lowest plasmon is taken as the first energy at which ε₁ rises through zero with an ε₂ under 2, or under 5 if that zero is sharp. The strongest peak of energy loss can lie far higher. Over 8 eV ε₁ often grazes zero, so the plasmon can be many eV wide, and another zero could have counted. Its energy hasn't been tested against measurement."], "values": {"unscreened_plasma_energy_of_free_electrons_eV": 6.48, "least_unscreened_plasma_energy_over_polarisations_eV": 6.32, "polarisation_of_plasmon_and_onset": "none, as they are those of the mean ε", "lowest_plasmon_eV": 11.34, "interband_onset_eV": null, "reflectance_percent": {"450 nm": 82, "550 nm": 81, "633 nm": 82, "650 nm": 81}, "permittivity_at_633_nm": {"ε1": -30, "ε2": 23}, "interband_ε2": {"0.5 eV": 90, "0.75 eV": 68, "1 eV": 70, "1.25 eV": 69, "1.5 eV": 45, "2 eV": 21, "3 eV": 5.6, "5 eV": 3.2}, "plasmonic_quality_−ε1/ε2_at_633_nm": 1.3, "colour_CIELAB": {"L*": 92, "a*": 0, "b*": -1, "C*": 1}, "sunlight_absorbed_by_an_opaque_piece_percent": 19, "daylight_through_a_10_nm_film_percent": 16, "width_of_hyperbolic_range_eV": 0.0, "absorption_of_a_small_sphere_in_water_um2_per_um3": {"400 to 700 nm": 7.8, "700 to 1350 nm": 1.9}, "mean_interband_ε2_from_800_to_2500_nm": 67}, "structure": {"cell": {"a": 4.748, "c": 23.402}, "sites": [["Mg", "6c", 0, 0, 0.2501], ["Au", "6c", 0, 0, 0.1229], ["Au", "6c", 0, 0, 0.3724], ["In", "3a", 0, 0, 0], ["Sn", "3b", 0, 0, 0.5]], "relaxed_in": "r²SCAN", "starting_structure": "a calculated one from the Alexandria database"}, "ground_state": {"method": "r²SCAN", "program": "dft", "energy_above_hull_meV_per_atom": 86, "magnetic_order": "none"}, "notes_on_the_results": {"notes": ["The free electrons' plasma energy is 6.48 eV (6.6 across c and 6.3 along c). With the transitions between bands, the lowest plasmon lies at 11.34 eV, where the mean ε₁ rises through zero and ε₂, with the free electrons' part, is 1.5.", "The mean ε₂ of the transitions between bands is already over 1 at 0.3 eV, the lowest energy that is looked at, so no onset is given. A clear window, in which it stays under 1 just above the plasmon, is looked for only where the plasmon lies under 5 eV.", "Between 0.5 and 5 eV, a small sphere of it in water absorbs with its most prominent peak at 4.63 eV, where its cross-section for each volume is 156 μm² per μm³ and ε is −3.1 + 3.1i. The sphere's plasmon needs ε₁ near −3.5 and a small ε₂."]}, "run_times": {"this_property": ["r²SCAN single point with independent-particle optics (8 atoms, 500 k-points, 108 bands, k·p interpolation between the k-points): 76 s on 4 vCPUs (AMD EPYC)."]}}